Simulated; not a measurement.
{"material": "amorphous SiO₂/largely crystalline HfO₂ with an oxide layer of 75% In and 25% Ge", "family": "dipole layers between amorphous silica and largely crystalline hafnia", "design": {"dopant": "Ge", "codopant": "In", "share": 75}, "added_cations_1e14_per_cm2": {"Ge": 1.81, "In": 5.44}, "method": "Learned potentials made this structure. NEP89 quenched the two films, and PET-MAD relaxed them, and then, with every mass set to 25 u, melted the middle of the stack at 5000 K, held it at 3200 K for 4.5 ps, cooled it to 1400 K in 9 ps and then to 100 K, and relaxed it. r²SCAN at 500 eV (PAW, Γ point, dipole correction) then relaxed it for up to 12 steps, towards 0.12 eV/Å. Atoms tagged 0 stayed where the potentials put them, and those tagged 2 moved as one body. The undoped stacks' and crystalline oxides' values were calculated beforehand in the DFT code, with the same PAW files. A threshold shift is the vacuum step of a blank, which is the same stack with a layer of HfO₂, less this stack's.", "check_against_measurements": "This method missed its check: for six elements, differences between mean shifts were 0.32 V off, where 0.25 was allowed and predicting no change gives 0.44. That supports a large change's direction, and not its size. The other quantities are unchecked. No measured shift was compared for Ge. No measured shift was compared for In.", "limits": "There is no silicon channel, gate metal or fixed charge, and the layer was put at the interface by hand. The potentials have no explicit long-range electrostatics. PET-MAD's energies favour large dipoles more than r²SCAN's do, so it probably exaggerates differences between layers. The slab's free faces can set its gap. The melt's height is fixed by an assumed volume for each oxide, which the added thickness mostly repeats.", "note": "This is one small glass. Its step scatters from glass to glass by 0.6 to 1.2 V, depending on the layer, so only the mean of many is a prediction. A state's shares are as the DFT code divides it among the atoms, and another division would give other shares.", "zero_of_the_shifts": "The blank only adds HfO₂ to HfO₂, which should shift nothing, yet its vacuum step lies 0.26 ± 0.05 V from that of the stack with no layer, for an unknown cause. So the zero of these shifts is unsure by about that much, and those from the blank were mostly more negative than the measured ones. This layer's mean shift is negative from the blank and positive from the stack with no layer, so the calculation doesn't show which way it moves a threshold.", "threshold_shift_of_all_cells_V": {"mean": -0.143, "standard_error": 0.076, "cells": 127, "mean_from_the_stack_with_no_layer": 0.118}, "r2SCAN": {"vacuum_step_hafnia_less_silica_eV": -1.542, "slab_gap_eV": 2.919, "highest_filled_state_shares": {"O": 0.95, "Si": 0.0, "Hf": 0.04, "In": 0.0, "Ge": 0.0}, "lowest_empty_state_shares": {"O": 0.54, "Si": 0.03, "Hf": 0.04, "In": 0.38, "Ge": 0.01}, "threshold_shift_V": 0.203, "largest_force_left_eV_per_angstrom": 0.103, "dopants": {"Ge": {"effective_coordination_number": 3.99, "oxygen_bond_angstrom": 1.741, "share_of_its_oxygens_on_Si": 0.57, "share_of_its_oxygens_on_Hf": 0.0}, "In": {"effective_coordination_number": 4.6, "oxygen_bond_angstrom": 2.131, "share_of_its_oxygens_on_Si": 0.32, "share_of_its_oxygens_on_Hf": 0.53}}, "Si_O_Si_bridges": 42, "oxygens_on_one_Si": 12, "O_O_bonds": 0}, "structure_from_the_learned_potentials": {"cell_angstrom": [10.5, 10.5, 29.0], "elements": "O Si O O O O Si O O O Si O O O Si O O Si O Si O Si O O O Si O Si Si O Si Si O O O O Si O O O O O Si O O O O O Si Si Si Si O O O O O O O O Si O O Si Si Si O O Si O Si O Hf O O O Hf Hf Hf O O O Hf Hf O O O Hf Hf O O Hf O O O O Hf O O Hf Hf Hf O O O O O O Hf O Hf O O O O O Hf O Hf Hf O Hf O Hf O O O O O O Hf O Hf O O O O O Hf Hf O O O O In O Ge In O In In Ge O O O O O O In In O O O O O", "tags": "101011110110010110111010100010111101110000100001001010100100000101101100222222211122122112121111122112221122211121212121212121212211221212111211111111111111111111111", "positions_angstrom": [[5.366, 9.588, 12.52], [9.276, 6.598, 8.726], [1.486, 10.376, 10.343], [2.996, 5.014, 5.009], [9.252, 4.049, 10.336], [9.677, 1.594, 9.887], [6.981, 4.611, 16.404], [9.118, 3.319, 12.781], [1.563, 6.036, 6.74], [8.37, 6.4, 10.066], [0.186, 3.806, 12.683], [9.256, 2.443, 7.293], [2.486, 1.594, 8.733], [0.736, 3.367, 14.163], [8.118, 1.306, 7.182], [7.35, 2.402, 11.0], [10.22, 9.161, 16.565], [5.619, 5.34, 8.28], [3.87, 0.767, 11.037], [2.905, 0.402, 9.766], [5.741, 5.438, 9.872], [3.418, 9.474, 7.263], [4.2, 2.599, 15.903], [8.483, 7.932, 8.208], [4.721, 10.397, 16.024], [4.455, 5.193, 5.712], [5.246, 6.572, 5.35], [1.819, 4.564, 6.076], [4.081, 0.053, 12.495], [4.248, 5.209, 7.37], [3.83, 1.037, 15.293], [10.473, 3.014, 9.992], [8.87, 0.862, 14.578], [10.209, 2.318, 16.525], [0.328, 7.123, 8.672], [6.352, 7.429, 11.462], [8.062, 1.225, 10.087], [2.757, 9.636, 12.781], [0.644, 3.569, 8.581], [4.739, 2.2, 7.426], [10.146, 8.079, 6.298], [4.772, 8.794, 6.687], [6.939, 6.117, 10.774], [6.522, 4.073, 7.761], [7.016, 1.912, 6.148], [3.622, 9.763, 8.866], [6.17, 6.789, 7.808], [7.244, 4.952, 11.877], [5.922, 2.996, 6.67], [5.887, 7.631, 6.434], [8.167, 3.693, 11.509], [8.675, 8.676, 6.782], [0.199, 5.403, 12.537], [8.685, 10.321, 6.831], [0.888, 3.09, 11.37], [0.257, 4.085, 5.973], [2.465, 3.141, 6.598], [6.512, 3.529, 15.253], [2.119, 8.528, 7.116], [7.323, 1.287, 8.597], [10.026, 3.853, 7.427], [3.101, 0.407, 6.53], [5.366, 3.873, 5.41], [4.906, 3.969, 15.364], [0.922, 7.451, 7.179], [6.109, 8.183, 12.877], [7.52, 8.528, 13.588], [9.201, 5.213, 7.827], [3.788, 6.455, 14.157], [3.183, 7.017, 15.526], [3.167, 1.871, 7.278], [7.318, 8.254, 5.944], [9.673, 2.415, 22.462], [8.318, 9.418, 23.922], [3.067, 5.914, 23.932], [8.317, 5.914, 23.923], [9.686, 5.913, 22.455], [7.016, 4.162, 23.561], [9.685, 9.416, 22.453], [9.406, 5.856, 20.325], [4.326, 0.668, 18.465], [9.434, 2.413, 20.261], [1.771, 7.664, 23.562], [7.022, 7.665, 23.553], [1.743, 5.968, 20.072], [8.259, 0.678, 21.972], [5.868, 2.416, 23.99], [0.275, 2.395, 18.643], [7.961, 7.599, 19.821], [3.009, 4.157, 21.981], [0.68, 8.033, 11.589], [1.763, 0.666, 23.569], [1.377, 0.634, 18.358], [4.11, 9.43, 20.398], [7.05, 7.048, 17.934], [6.885, 9.371, 19.494], [5.599, 9.602, 17.674], [0.615, 2.415, 23.991], [5.538, 4.162, 22.177], [5.4, 2.391, 18.671], [2.814, 4.162, 19.86], [4.433, 5.915, 22.459], [0.29, 4.162, 22.179], [5.878, 5.92, 23.982], [9.503, 4.221, 18.36], [1.458, 4.127, 18.281], [3.022, 7.667, 21.977], [5.537, 0.669, 22.177], [4.421, 2.416, 22.468], [1.716, 2.414, 20.107], [2.836, 0.6, 19.886], [4.204, 6.023, 20.257], [5.879, 9.413, 23.983], [5.178, 7.22, 13.798], [5.548, 7.666, 22.165], [9.344, 9.446, 20.32], [7.016, 0.667, 23.56], [6.839, 5.796, 20.039], [4.433, 9.416, 22.461], [0.213, 9.436, 18.691], [3.059, 2.418, 23.95], [2.971, 7.792, 19.838], [8.26, 4.156, 21.973], [8.116, 4.149, 19.838], [0.626, 5.918, 23.986], [1.578, 7.78, 18.196], [3.067, 9.418, 23.933], [4.199, 2.404, 20.335], [0.289, 0.669, 22.178], [3.008, 0.678, 21.982], [5.402, 5.998, 18.556], [0.195, 6.1, 16.613], [1.764, 4.162, 23.568], [8.31, 2.416, 23.941], [2.729, 6.545, 12.925], [0.3, 7.665, 22.168], [0.331, 7.646, 14.278], [8.273, 7.667, 21.968], [7.953, 0.6, 19.849], [0.296, 5.891, 18.711], [4.487, 7.835, 18.294], [0.625, 9.412, 23.984], [2.264, 0.734, 15.44], [6.792, 0.977, 17.892], [8.4, 0.494, 16.497], [5.431, 5.276, 16.409], [1.242, 9.655, 11.893], [0.457, 1.26, 14.717], [9.35, 0.61, 18.386], [8.615, 7.594, 16.482], [8.537, 10.158, 12.897], [1.013, 6.898, 12.884], [4.114, 4.81, 14.266], [4.334, 4.156, 18.477], [6.933, 4.004, 17.932], [7.274, 9.236, 16.517], [0.134, 0.083, 12.873], [1.628, 9.377, 20.152], [1.391, 7.817, 16.038], [10.17, 4.276, 15.905], [4.231, 1.144, 13.695], [9.501, 7.619, 18.528], [8.262, 5.441, 15.902], [7.986, 10.38, 10.95], [6.879, 2.424, 20.035]]}, "structure_after_r2SCAN": {"cell_angstrom": [10.5, 10.5, 29.0], "elements": "O Si O O O O Si O O O Si O O O Si O O Si O Si O Si O O O Si O Si Si O Si Si O O O O Si O O O O O Si O O O O O Si Si Si Si O O O O O O O O Si O O Si Si Si O O Si O Si O Hf O O O Hf Hf Hf O O O Hf Hf O O O Hf Hf O O Hf O O O O Hf O O Hf Hf Hf O O O O O O Hf O Hf O O O O O Hf O Hf Hf O Hf O Hf O O O O O O Hf O Hf O O O O O Hf Hf O O O O In O Ge In O In In Ge O O O O O O In In O O O O O", "tags": "101011110110010110111010100010111101110000100001001010100100000101101100222222211122122112121111122112221122211121212121212121212211221212111211111111111111111111111", "positions_angstrom": [[5.39, 9.509, 12.57], [9.276, 6.598, 8.726], [1.492, 10.407, 10.331], [2.996, 5.014, 5.009], [9.237, 3.973, 10.327], [9.685, 1.536, 9.844], [6.894, 4.387, 16.234], [9.15, 3.3, 12.79], [1.563, 6.036, 6.74], [8.376, 6.371, 10.066], [0.23, 3.746, 12.636], [9.256, 2.443, 7.293], [2.486, 1.594, 8.733], [0.782, 3.279, 14.101], [8.118, 1.306, 7.182], [7.394, 2.287, 11.056], [10.103, 9.047, 16.422], [5.619, 5.34, 8.28], [3.92, 0.706, 11.011], [2.917, 0.404, 9.759], [5.732, 5.418, 9.871], [3.418, 9.474, 7.263], [4.064, 2.475, 15.822], [8.483, 7.932, 8.208], [4.633, 10.267, 15.901], [4.455, 5.193, 5.712], [5.246, 6.572, 5.35], [1.819, 4.564, 6.076], [4.096, -0.034, 12.454], [4.248, 5.209, 7.37], [3.735, 0.913, 15.2], [10.47, 2.958, 9.962], [8.786, 0.751, 14.468], [10.15, 2.223, 16.387], [0.328, 7.123, 8.672], [6.354, 7.361, 11.476], [8.08, 1.154, 10.069], [2.776, 9.536, 12.7], [0.644, 3.569, 8.581], [4.739, 2.2, 7.426], [10.146, 8.079, 6.298], [4.772, 8.794, 6.687], [6.947, 6.061, 10.773], [6.522, 4.073, 7.761], [7.016, 1.912, 6.148], [3.622, 9.763, 8.866], [6.17, 6.789, 7.808], [7.244, 4.877, 11.857], [5.922, 2.996, 6.67], [5.887, 7.631, 6.434], [8.176, 3.617, 11.519], [8.675, 8.676, 6.782], [0.248, 5.338, 12.458], [8.685, 10.321, 6.831], [0.897, 3.008, 11.326], [0.257, 4.085, 5.973], [2.465, 3.141, 6.598], [6.386, 3.312, 15.09], [2.119, 8.528, 7.116], [7.323, 1.287, 8.597], [10.026, 3.853, 7.427], [3.101, 0.407, 6.53], [5.366, 3.873, 5.41], [4.802, 3.8, 15.218], [0.922, 7.451, 7.179], [6.103, 8.079, 12.903], [7.535, 8.385, 13.606], [9.201, 5.213, 7.827], [3.763, 6.313, 14.055], [3.072, 6.803, 15.41], [3.167, 1.871, 7.278], [7.318, 8.254, 5.944], [9.536, 2.281, 22.298], [8.181, 9.285, 23.759], [2.93, 5.781, 23.769], [8.18, 5.781, 23.76], [9.549, 5.78, 22.292], [6.879, 4.028, 23.398], [9.548, 9.282, 22.29], [9.273, 5.732, 20.161], [4.204, 0.535, 18.325], [9.303, 2.276, 20.094], [1.634, 7.531, 23.399], [6.886, 7.532, 23.39], [1.604, 5.85, 19.924], [8.122, 0.545, 21.808], [5.731, 2.283, 23.827], [0.16, 2.278, 18.484], [7.837, 7.438, 19.669], [2.872, 4.024, 21.818], [0.749, 7.966, 11.42], [1.626, 0.533, 23.406], [1.261, 0.515, 18.214], [3.989, 9.296, 20.226], [6.988, 6.812, 17.777], [6.765, 9.206, 19.354], [5.472, 9.462, 17.561], [0.478, 2.281, 23.828], [5.401, 4.029, 22.014], [5.284, 2.246, 18.524], [2.697, 4.048, 19.692], [4.296, 5.782, 22.296], [0.153, 4.029, 22.015], [5.741, 5.786, 23.818], [9.393, 4.11, 18.21], [1.35, 4.033, 18.103], [2.885, 7.533, 21.814], [5.4, 0.535, 22.014], [4.284, 2.283, 22.305], [1.587, 2.31, 19.941], [2.708, 0.477, 19.729], [4.072, 5.883, 20.085], [5.742, 9.28, 23.82], [5.169, 7.098, 13.802], [5.411, 7.533, 22.002], [9.223, 9.33, 20.16], [6.879, 0.534, 23.397], [6.697, 5.63, 19.892], [4.296, 9.283, 22.298], [0.091, 9.318, 18.539], [2.922, 2.284, 23.787], [2.854, 7.66, 19.675], [8.123, 4.022, 21.81], [7.988, 3.999, 19.68], [0.489, 5.785, 23.822], [1.472, 7.659, 18.035], [2.93, 9.284, 23.77], [4.064, 2.277, 20.174], [0.152, 0.536, 22.015], [2.871, 0.545, 21.819], [5.287, 5.85, 18.381], [0.016, 6.053, 16.436], [1.628, 4.028, 23.405], [8.173, 2.283, 23.778], [2.789, 6.474, 12.761], [0.163, 7.532, 22.005], [0.392, 7.662, 14.072], [8.136, 7.534, 21.805], [7.829, 0.458, 19.69], [0.17, 5.781, 18.563], [4.389, 7.685, 18.139], [0.488, 9.279, 23.821], [2.177, 0.569, 15.323], [6.676, 0.813, 17.765], [8.282, 0.268, 16.349], [5.358, 5.089, 16.255], [1.254, 9.586, 11.828], [0.38, 1.16, 14.629], [9.23, 0.49, 18.22], [8.514, 7.414, 16.327], [8.524, 10.004, 12.813], [1.079, 6.84, 12.725], [4.052, 4.659, 14.108], [4.235, 4.019, 18.326], [6.851, 3.779, 17.758], [7.143, 9.041, 16.435], [0.11, -0.019, 12.795], [1.504, 9.243, 19.994], [1.314, 7.724, 15.894], [10.111, 4.172, 15.77], [4.178, 1.086, 13.627], [9.382, 7.508, 18.383], [8.165, 5.207, 15.713], [8.022, 10.264, 10.862], [6.749, 2.28, 19.9]]}, "run_times": ["melt and quench of 2 cells with the learned potential PET-MAD, 64 runs (165 atoms): 2,403 to 6,592 s each on 4 vCPUs (AMD EPYC, Intel Xeon).", "r²SCAN relaxation, 128 runs (165 atoms): 144 to 1,420 s each on 16 vCPUs (AMD EPYC, Intel Xeon).", "HSE06 single point, 4 runs (165 atoms): 436 to 690 s each on 16 vCPUs (AMD EPYC, Intel Xeon)."]}